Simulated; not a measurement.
{"formula": "SrY3Mg4", "space_group": "P4/mmm", "property": "optical response and colour of a metal", "method": {"name": "r²SCAN", "program": "dft", "known_error": "In our tests on 21 metals, its reflectance near 633 nm missed the measured one by 4 percentage points in the median, but by 19 to 28 in copper, TiN and AuAl₂, and in an earlier test by 38 in VN."}, "notes": ["The spectrum is that of independent particles, without local fields or spin–orbit coupling. The free electrons' damping isn't calculated, but taken as 0.1 eV. The transitions between bands are smeared by 0.1 eV, and their lifetimes, which would smooth peaks and dips, are left out.", "A reflectance is a flat surface's at normal incidence, and the colour is that of its mirror reflection in daylight. They and ε are means over polarisations. The film is free-standing and has that mean ε, and the sunlight is AM1.5G. The sphere is far smaller than the wavelength, and a value for a range is a mean over photon energy. The dip is the lowest clear local minimum from 390 to 750 nm, and its place is only rough.", "These are the figures of the magnetic order that is given, and can change much with that order. The plasma energy and colour can be far off if the moments are false.", "The lowest plasmon is taken as the first energy at which ε₁ rises through zero with an ε₂ under 2, or under 5 if that zero is sharp. The strongest peak of energy loss can lie far higher. Over 8 eV ε₁ often grazes zero, so the plasmon can be many eV wide, and another zero could have counted. Its energy hasn't been tested against measurement."], "caution": "The crystal's structure or ground state is in some doubt; see the notes after the results.", "values": {"unscreened_plasma_energy_of_free_electrons_eV": 3.19, "least_unscreened_plasma_energy_over_polarisations_eV": 3.1, "polarisation_of_plasmon_and_onset": "none, as they are those of the mean ε", "lowest_plasmon_eV": 10.82, "interband_onset_eV": null, "reflectance_percent": {"450 nm": 51, "550 nm": 52, "633 nm": 55, "650 nm": 55}, "permittivity_at_633_nm": {"ε1": -4.0, "ε2": 14}, "dip_in_reflectance": {"wavelength_nm": 390, "reflectance_percent": 45}, "interband_ε2": {"0.5 eV": 47, "0.75 eV": 26, "1 eV": 19, "1.25 eV": 19, "1.5 eV": 18, "2 eV": 14, "3 eV": 8.0, "5 eV": 3.9}, "plasmonic_quality_−ε1/ε2_at_633_nm": 0.28, "colour_CIELAB": {"L*": 77, "a*": 2, "b*": 2, "C*": 3}, "sunlight_absorbed_by_an_opaque_piece_percent": 43, "daylight_through_a_10_nm_film_percent": 34, "width_of_hyperbolic_range_eV": 0.0, "absorption_of_a_small_sphere_in_water_um2_per_um3": {"400 to 700 nm": 25, "700 to 1350 nm": 7.8}, "mean_interband_ε2_from_800_to_2500_nm": 23}, "structure": {"cell": {"a": 5.509, "c": 7.81}, "sites": [["Sr", "1a", 0, 0, 0], ["Y", "1b", 0, 0, 0.5], ["Y", "1c", 0.5, 0.5, 0], ["Y", "1d", 0.5, 0.5, 0.5], ["Mg", "4i", 0, 0.5, 0.2649]], "relaxed_in": "r²SCAN", "starting_structure": "a calculated one from the Alexandria database"}, "ground_state": {"method": "r²SCAN", "program": "dft", "energy_above_hull_meV_per_atom": 48, "magnetic_order": "ferromagnetic", "kind_of_order_is_decided_in_this_method": false}, "notes_on_the_results": {"notes": ["The free electrons' plasma energy is 3.19 eV (3.1 across c and 3.4 along c). With the transitions between bands, the lowest plasmon lies at 10.82 eV, where the mean ε₁ rises through zero and ε₂, with the free electrons' part, is 0.21.", "The mean ε₂ of the transitions between bands is already over 1 at 0.3 eV, the lowest energy that is looked at, so no onset is given. A clear window, in which it stays under 1 just above the plasmon, is looked for only where the plasmon lies under 5 eV.", "At 633 nm, depending on the polarisation, it reflects 56% across c and 52% along c, a contrast of 4 points.", "The absorption of a small sphere of it in water has no strong, clear peak between 0.5 and 5 eV, but rises to 104 μm² per μm³ by 5 eV. The sphere's plasmon needs ε₁ near −3.5 and a small ε₂.", "The remaining notes are on the crystal's structure and ground state.", "The magnetic order is undecided, since a rougher run with opposed spins, which are slight within the atomic spheres, ended near or below parallel spins and wasn't followed up. DFT often gives a metal weak moments that the real one lacks, so this one's may not be real."]}, "run_times": {"this_property": ["r²SCAN single point with independent-particle optics (8 atoms, 392 k-points, 196-point k-mesh for the optics, 128 bands, k·p interpolation between the k-points, spin-polarised): 1.8 min on 4 vCPUs (AMD EPYC)."]}}